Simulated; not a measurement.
{"formula": "Sr7Sn(BO3)6", "space_group": "R-3", "property": "lattice thermal conductivity", "of": {"temperature_K": 600}, "method": {"name": "the phonons' Boltzmann equation with three-phonon, four-phonon and isotope scattering, and wave-like tunnelling between branches, on forces from r²SCAN", "program": "The DFT code, phono3py 4.13 and FourPhonon 1.3, with our own scripts for the force constants", "known_error": "In our tests near 300 K, some in PBEsol, crystals that were too anharmonic for this method or had imaginary modes came out at 0.3 to 4 times the measured value."}, "notes": ["The crystal is taken as perfectly ordered, and any mixing of its elements on one kind of site, as in a solid solution, would usually lower the conductivity, and greatly if their masses differ widely.", "An element's sites are numbered in the order in which the structure lists them.", "Wavevectors q are in the reciprocal axes of the conventional cell. After ≡ comes the shortest equivalent one.", "The values leave out spin–orbit coupling.", "The remaining notes are on the crystal's structure and ground state.", "The gap in r²SCAN is typically 20 to 30% too narrow, by our tests."], "caution": "Some of these results are doubtful; see the notes after them.", "structure": {"cell": {"a": 12.474, "c": 9.245}, "sites": [["Sr", "3a", 0, 0, 0], ["Sr", "18f", 0.0349, 0.4643, 0.3068], ["Sn", "3b", 0, 0, 0.5], ["B", "18f", 0.0561, 0.1953, 0.2453], ["O", "18f", 0.0047, 0.2609, 0.191], ["O", "18f", 0.0294, 0.1559, 0.3903], ["O", "18f", 0.0363, 0.8644, 0.1684]], "relaxed_in": "r²SCAN", "starting_structure": "a calculated one from the Materials Cloud three-dimensional crystals database, as copied in the data set Massive Atomic Diversity"}, "values": {"conductivity_W_per_m_K": null}, "ground_state": {"method": "r²SCAN", "program": "dft", "energy_above_hull_meV_per_atom": 0, "magnetic_order": "none"}, "notes_on_the_results": {"notes": ["The conductivity isn't settled, since at 600 K the calculated widths of its phonons are on average 9.5% of their frequencies, and we trust this perturbation theory only up to 8%. Without four-phonon scattering, whose calculated rates are unsure once they are so high, the mean width would be 5.8%. The fitted force constants give no imaginary phonon.", "The solution itself came to 0.90 W/(m K), as a mean over directions. That and the figures below may be far off, and count as no values. In our tests, crystals that were too anharmonic mostly came out at 0.4 to 0.9 times their measured conductivities, but CuI at 4 times. The force constants were fitted to the forces in 48 randomly displaced supercells, with Born charges found by perturbation theory with r²SCAN.", "By direction, the solution came to 0.85 W/(m K) in the plane of a and b, and 1.01 along c.", "The heat capacity is 2.77 MJ/(m³ K). In displacements as large as classical thermal motion's, the cubic forces are 20% of the harmonic ones. The strongest bonds set that figure, which says little of a loosely held atom. Over all the modes, most of which carry little heat, the phonons' widths are on average 9.5% of their frequencies, and would be 5.8% without four-phonon scattering. Four-phonon collisions make 29% of the scattering of those that carry the heat.", "Half of the heat is carried by phonons below 43 cm⁻¹, and nine tenths below 214, in a spectrum that reaches 1372 and whose widest gap runs from 950 to 1165. Half is carried by free paths of over 4.1 nm, in modes that hold 0.37% of the heat capacity. Half is carried by phonons that are faster than 2.6 km/s, and half by those that live longer than 1.7 ps. These medians follow whichever modes still carry the heat, so more scattering can raise them.", "By frequency, in steps of 50 cm⁻¹ from zero, the shares of the heat are 60, 17, 8, 5, 2, 2 and 2%, with 4% above 350. By branch, counted from the lowest at each wavevector, the first 6 carry 35, 28, 7, 1, 1 and 1%, and the other 90 together 26%.", "These are the 8 modes with the largest shares of the heat on this mesh of 135 wavevectors, each with its number of equivalent wavevectors, its frequency, speed and lifetime, and their joint share: branch 1 at q = (1/3, 0, 0), ×6, 28 cm⁻¹, 2.7 km/s, 5.0 ps, 9.9%; branch 2 at q = (1/3, 0, 0), ×6, 33 cm⁻¹, 3.1 km/s, 3.1 ps, 8.0%; branch 1 at q = (0, 1/3, 1/5), ×6, 35 cm⁻¹, 2.6 km/s, 4.5 ps, 6.9%; branch 2 at q = (0, 1/3, 1/5), ×6, 36 cm⁻¹, 2.7 km/s, 4.1 ps, 6.4%; branch 1 at q = (1/3, 0, 1/5), ×6, 36 cm⁻¹, 2.7 km/s, 3.5 ps, 5.6%; branch 2 at q = (1/3, 0, 1/5), ×6, 38 cm⁻¹, 2.9 km/s, 2.1 ps, 4.0%; branch 1 at q = (0, 0, 1/5), ×2, 23 cm⁻¹, 3.1 km/s, 6.2 ps, 3.6%; branch 2 at q = (0, 0, 1/5), ×2, 23 cm⁻¹, 3.1 km/s, 6.2 ps, 3.6%. The modes nearest Γ also stand for the longer waves that the mesh misses, so their shares, and those of the lowest frequencies, depend on the mesh. The four-phonon rates are sampled at random, so the lifetime and share of a mode that is scattered mostly that way can be far off.", "It would be 18% higher without four-phonon scattering, 1% higher with one isotope of each element, and the same by relaxation times. Tunnelling between modes gives 64% of it, or 0.58 W/(m K), which is left out of the shares of the heat above. Our own correction for the longest sound waves, which phono3py's mesh samples poorly, gives 7% of the conductivity. In grains of 100 nm, whose walls scatter every phonon, it is 0.88 W/(m K), or 98% as much. Of the heat in those grains, tunnelling aside, half is carried below 47 cm⁻¹ and nine tenths below 234, and the lowest three branches carry 68%. With the bulk crystal's tunnelling, the conductivity within such a grain is 0.83 W/(m K) along a, 0.83 along b and 0.98 along c. Tunnelling isn't calculated again for the mean values without four-phonon scattering, with one isotope of each element and in grains, but is held at 0.58 W/(m K).", "By the fitted force constants, the lowest optical mode at Γ is 73 cm⁻¹, moving the atoms mostly perpendicular to c, with 79% of its kinetic energy on Sr (64% on Sr2 and 15% on Sr1) and 15% on O; and the lowest mode of the waves that double the cell, at q = (0, 0, 3/2) ≡ (0, 1, 1/2), is 55 cm⁻¹, moving the atoms mostly perpendicular to c, with 75% of its kinetic energy on Sr (60% on Sr2 and 15% on Sr1) and 22% on O (12% on O3).", "At 600 K its phonons are strongly damped. Heat then also shifts their frequencies, which is left out, and can change the value by a third or more.", "A separate calculation of its harmonic spectrum, by frozen waves, found no imaginary mode at its own wavevectors."]}, "run_times": {"this_property": ["Drawing of randomly displaced supercells: 3 s on 4 vCPUs (Intel Xeon).", "r²SCAN single point, 52 runs: from 10 s (96 atoms, 2 k-points) to 60 s (160 atoms, 2×2×2 k-mesh) on 16 vCPUs (AMD EPYC), summing to 17 min.", "r²SCAN DFPT permittivity and Born charges with their ground state (32 atoms, 3×3×3 k-mesh, further k-points of its own for the field's response): 55 s on 16 vCPUs (Intel Xeon).", "phono3py and FourPhonon, phonon Boltzmann transport with three-phonon scattering and randomly sampled four-phonon processes, after a fit of force constants to given forces (32 atoms, 135 three-phonon q-points): 4.3 min on 16 vCPUs (AMD EPYC).", "Together these used 6.0 vCPU-hours."]}}